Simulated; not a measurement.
{"molecule": "HfCl(NMe2)2", "what": "How chlorobis(dimethylamido)hafnium ionises, takes up an electron and breaks into ions, in the gas", "formula": "C4H12ClHfN2", "ligands": {"NMe2": "dimethylamido"}, "about": "Each species is calculated as one molecule in vacuum, in its lowest form found. Molecules are chosen to fill series, and some have never been made.", "series": ["The ions of MCl(NMe2)2, in the gas", "The ions of Hf(NMe2)2X, in the gas", "The ions of HfClX2, in the gas", "The ions of HfClₙ(NMe2)2, in the gas", "The ions of HfCl₃₋ₙ(NMe2)ₙ, in the gas", "The ions of HfCl(NMe2)ₙ, in the gas", "Ions by the loss of Cl from MCl(NMe2)2, in the gas", "Ions by the loss of X from Hf(NMe2)2X, in the gas", "Ions by the loss of Cl from HfClX2, in the gas", "Ions by the loss of Cl from HfCl₃₋ₙ(NMe2)ₙ, in the gas", "Ions by the loss of Cl from HfCl(NMe2)ₙ, in the gas", "Ions by the loss of NMe2 from MCl(NMe2)2, in the gas", "Ions by the loss of NMe2 from Hf(NMe2)2X, in the gas", "Ions by the loss of X from HfClX2, in the gas", "Ions by the loss of NMe2 from HfClₙ(NMe2)2, in the gas", "Ions by the loss of NMe2 from HfCl₃₋ₙ(NMe2)ₙ, in the gas", "Ions by the loss of NMe2 from HfCl(NMe2)ₙ, in the gas"], "method": {"program": "PySCF 2.15.1, with density fitting. Our own code converges most of its orbitals, by direct minimisation, moves the atoms, and does some of its sums in a faster order.", "structures": "Relaxed in ωB97X-D3(BJ) and def2-TZVP (def2-SVP on C and H past 12 atoms), with core potentials beyond Kr, and with diffuse s and p functions for an anion. Differences of its forces gave the harmonic vibrations. Hirshfeld's charges and spins rest on spherical, spin-restricted Hartree–Fock atoms in their ground configurations, with fractional fillings.", "search": "A neutral's shapes, conformers and spins were searched with the learned potential OrbMol-v2, and then with DFT. Each ion was relaxed in its likely spins, first in def2-SVP, from the neutral's structure, from forms that the potential proposed and, with up to 8 atoms, from stretched and bent ones. NMe2⁺ also started with a hydrogen moved on to the radical's N, O or S. An ion is given in the lowest form that any start reached, even if its bonds changed. Other isomers weren't searched for, and may lie lower.", "energies": "Differences of single points on those structures, with all electrons and scalar relativity (X2C), in x2c-TZVPPall with diffuse s, p and d functions (on H, x2c-TZVPall with a diffuse s). Each electronic state is the lowest found in ωB97X-D3(BJ), and the other methods start from it. Open shells are unrestricted, and so is a singlet where that was found to lower it. The main method is ωB97M-V, whose VV10 term is added after convergence, and B2GP-PLYP is a double hybrid. Each species has the spin that is lowest in ωB97M-V, unless all three other functionals put another lower. PBE0, and r²SCAN more so, tend to spread a hole or an extra electron too widely, which makes such ions too stable. An anion counts only if it holds its electron, in ωB97M-V and at its own structure, since the energy of one that doesn't depends on the basis.", "shared_terms": "Every method's value includes the same spin–orbit shift, from two-component X2C with Boettger's screening, in a split-valence basis, with 30% exact and 70% non-collinear Slater exchange, whose spin part is scaled where a transition metal's spin would otherwise change. In tests that scaling itself lowered a state by up to 0.14 eV (2% of an ionisation energy), and which states had it isn't recorded. The shift can also miss much of a degenerate level's lowering, which matters most in small radicals of heavy metals. Adiabatic values and thresholds are for 0 K, with the same unscaled zero-point energies. Vertical ones have none. An affinity is positive where the anion lies below the neutral.", "neutrals_whose_search_was_refined_in_PBE0-D3(BJ)_in_dft": ["HfCl(NMe2)2", "Hf(NMe2)2", "NMe2"]}, "checks_against_measurements": ["On 24 measured vertical ionisation energies of transition metals' compounds (d⁰ and d¹⁰ halides and oxides, metallocenes and two carbonyls), ωB97M-V is off by a mean of 0.22 eV (2.3%), which passes the limit of 5% that was set beforehand, as do its trends. It had no case like this one, so this counts as unchecked.", "On 23 measured adiabatic ionisation energies of transition metals' compounds (small oxides, carbonyls, Cp compounds and three monofluorides), ωB97M-V is off by a mean of 0.22 eV (2.9%), which passes the limit of 5% that was set beforehand, as do its trends. It had no case like this one, so this counts as unchecked.", "On 36 measured adiabatic electron affinities of transition metals' compounds (mostly oxides and carbonyls, with only two halides), ωB97M-V is off by a mean of 0.20 eV (9.8%), which passes the limit of 12% that was set beforehand, as do its trends. It had no case like this one, so this counts as unchecked.", "On 14 measured vertical detachment energies (two thirds of them of metal halides' closed-shell anions), ωB97M-V is off by a mean of 0.13 eV (2.7%), but that is too few to judge. It gave no value for 1 more. Its mean signed error is -2.0%, and its largest is 0.22 eV. Its differences between related molecules are 17% off, and 5 of the 5 that are clearly not zero have the right sign. The other methods' mean errors are PBE0-D3(BJ) 11.1% on 14, r²SCAN-D4 15.0% on 14, B2GP-PLYP-D3(BJ) 5.4% on 14, CCSD(T) 1.2% on 14.", "On 16 measured thresholds of dissociative ionisation (of halomethanes, three hydrides and three carbonyls), ωB97M-V is off by a mean of 0.25 eV (2.1%), which passes the limit of 3% that was set beforehand, as do its trends. It had no case like this one, so this counts as unchecked.", "Vertical affinities and the other thresholds have no check of their own."], "check_of_the_search": "120 of these molecules, of up to 25 atoms, were drawn at random and calculated again from other starts, with twice the search. Of 63 main-group ones, 59 kept their ionisation energies and adiabatic affinity within 0.05 eV (about 0.5% of an ionisation energy), and in 1 a value changed by over 0.2 eV or only one search found the ion. Of 57 with a transition metal, 54 kept their ionisation energies and adiabatic affinity within 0.05 eV (about 0.5% of an ionisation energy), and in none a value changed by over 0.2 eV or only one search found the ion.", "check_in_a_second_code": "Psi4 1.11 repeated ωB97M-V's single points for 56 small molecules drawn at random, from its own first guess and with no search for the electronic state. Of 99 adiabatic ionisation energies and affinities, 88 agree within 0.02 eV (about 0.2% of an ionisation energy, or 1% of an affinity), and 9 differ by over 0.1 eV. In 8 of those Psi4's total energies are the higher, as they would be if it stopped in a higher state. The median difference is 0.3 meV. ", "ionisation": {"vertical_ionisation_energy": {"eV": {"ωB97M-V": 6.15, "PBE0-D3(BJ)": 6.17, "r²SCAN-D4": 6.22, "B2GP-PLYP-D3(BJ)": 6.08}, "agreement": "They agree on its sign, and span 0.14 eV (2% of ωB97M-V's).", "of_which_eV": {"spin–orbit": 0.0}}, "adiabatic_ionisation_energy": {"eV": {"ωB97M-V": 5.97, "PBE0-D3(BJ)": 5.97, "r²SCAN-D4": 5.99, "B2GP-PLYP-D3(BJ)": 5.91}, "agreement": "They agree on its sign, and span 0.08 eV (1% of ωB97M-V's).", "of_which_eV": {"zero-point": 0.05, "spin–orbit": -0.03}}, "the_ion's_relaxation_from_the_neutral's_structure_in_ωB97M-V_eV": -0.21, "the_orbital_that_is_emptied_in_ωB97M-V": {"percent_on": {"Hf 5d": 61, "Hf 6s": 33, "beyond the free atoms' filled and partly filled shells": 5}, "rms_radius_Å": 1.7, "without_that_electron_it_is_a": "singlet"}}, "attachment": {"vertical_electron_affinity": {"eV": {"ωB97M-V": 0.33, "PBE0-D3(BJ)": 0.29, "r²SCAN-D4": 0.25, "B2GP-PLYP-D3(BJ)": 0.42}, "agreement": "They agree on its sign, and span 0.17 eV (52% of ωB97M-V's).", "of_which_eV": {"spin–orbit": 0.0}}, "adiabatic_electron_affinity": {"eV": {"ωB97M-V": 0.46, "PBE0-D3(BJ)": 0.35, "r²SCAN-D4": 0.3, "B2GP-PLYP-D3(BJ)": 0.48}, "agreement": "They agree on its sign, and span 0.18 eV (39% of ωB97M-V's).", "of_which_eV": {"zero-point": 0.06, "spin–orbit": 0.0}}, "anion's_vertical_detachment_energy": {"eV": {"ωB97M-V": 0.61, "PBE0-D3(BJ)": 0.52, "r²SCAN-D4": 0.47, "B2GP-PLYP-D3(BJ)": 0.63}, "agreement": "They agree on its sign, and span 0.16 eV (26% of ωB97M-V's).", "of_which_eV": {"spin–orbit": 0.01}}, "the_ion's_relaxation_from_the_neutral's_structure_in_ωB97M-V_eV": -0.08, "the_extra_electron's_orbital_in_the_relaxed_anion_in_ωB97M-V": {"percent_on": {"Hf 5d": 48, "Hf 6s": 41, "beyond the free atoms' filled and partly filled shells": 6}, "rms_radius_Å": 2.3, "without_that_electron_it_is_a": "doublet"}}, "breaking": {"a_threshold_is": "The least energy that an electron has to bring, for two parts at rest in their lowest forms. An ion can appear later than that, since no barrier or rate of breaking is calculated, and attachment happens only at the molecule's resonances, which aren't calculated either. A negative threshold means that the step gives out energy. To break a bond into neutrals or an ion pair, an electron usually has to excite the molecule first, which can take several eV more than the energy given. Only the breaks that are listed were calculated, and another, such as one within a ligand or the loss of H2 or HX, may need less.", "breaks": [{"parts": [{"species": "Hf(NMe2)2", "name": "bis(dimethylamido)hafnium", "spins": {"Hf(NMe2)2": "singlet", "Hf(NMe2)2⁺": "doublet", "Hf(NMe2)2⁻": "doublet"}, "in_ωB97M-V_eV": {"adiabatic ionisation energy": 5.87, "adiabatic electron affinity": -0.09}}, {"species": "Cl", "name": "chlorine atom", "spins": {"Cl": "doublet", "Cl⁺": "triplet", "Cl⁻": "singlet"}, "in_ωB97M-V_eV": {"adiabatic ionisation energy": 12.99, "adiabatic electron affinity": 3.59}}], "thresholds": [{"bond dissociation energy at 0 K": "HfCl(NMe2)2 → Hf(NMe2)2 + Cl", "eV": {"ωB97M-V": 5.14, "PBE0-D3(BJ)": 5.31, "r²SCAN-D4": 5.6, "B2GP-PLYP-D3(BJ)": 5.21}, "agreement": "They agree on its sign, and span 0.46 eV (9% of ωB97M-V's).", "of_which_eV": {"zero-point": -0.04, "spin–orbit": -0.03}}, {"dissociative ionisation": "e⁻ + HfCl(NMe2)2 → Hf(NMe2)2⁺ + Cl + 2 e⁻", "eV": {"ωB97M-V": 11.01, "PBE0-D3(BJ)": 10.92, "r²SCAN-D4": 11.04, "B2GP-PLYP-D3(BJ)": 10.93}, "agreement": "They agree on its sign, and span 0.12 eV (1% of ωB97M-V's).", "of_which_eV": {"zero-point": -0.01, "spin–orbit": -0.05}, "dissociation_energy_of_HfCl(NMe2)2⁺_into_these_in_ωB97M-V_eV": 5.05}, {"dissociative ionisation": "e⁻ + HfCl(NMe2)2 → Hf(NMe2)2 + Cl⁺ + 2 e⁻", "eV": {"ωB97M-V": 18.13, "PBE0-D3(BJ)": 18.28, "r²SCAN-D4": 18.63, "B2GP-PLYP-D3(BJ)": 18.1}, "agreement": "They agree on its sign, and span 0.53 eV (3% of ωB97M-V's).", "of_which_eV": {"zero-point": -0.04, "spin–orbit": -0.01}, "dissociation_energy_of_HfCl(NMe2)2⁺_into_these_in_ωB97M-V_eV": 12.16}, {"dissociative attachment": "e⁻ + HfCl(NMe2)2 → Hf(NMe2)2⁻ + Cl", "eV": {"ωB97M-V": 5.23, "PBE0-D3(BJ)": 5.22, "r²SCAN-D4": 5.36, "B2GP-PLYP-D3(BJ)": 5.27}, "agreement": "They agree on its sign, and span 0.14 eV (3% of ωB97M-V's).", "of_which_eV": {"zero-point": -0.09, "spin–orbit": -0.09}, "dissociation_energy_of_HfCl(NMe2)2⁻_into_these_in_ωB97M-V_eV": 5.69}, {"dissociative attachment": "e⁻ + HfCl(NMe2)2 → Hf(NMe2)2 + Cl⁻", "eV": {"ωB97M-V": 1.55, "PBE0-D3(BJ)": 1.79, "r²SCAN-D4": 2.03, "B2GP-PLYP-D3(BJ)": 1.71}, "agreement": "They agree on its sign, and span 0.48 eV (31% of ωB97M-V's).", "of_which_eV": {"zero-point": -0.04, "spin–orbit": 0.01}, "dissociation_energy_of_HfCl(NMe2)2⁻_into_these_in_ωB97M-V_eV": 2.01}, {"ion pair": "e⁻ + HfCl(NMe2)2 → Hf(NMe2)2⁺ + Cl⁻ + e⁻", "eV": {"ωB97M-V": 7.43, "PBE0-D3(BJ)": 7.4, "r²SCAN-D4": 7.47, "B2GP-PLYP-D3(BJ)": 7.42}, "agreement": "They agree on its sign, and span 0.07 eV (1% of ωB97M-V's).", "of_which_eV": {"zero-point": -0.01, "spin–orbit": -0.01}}]}, {"parts": [{"species": "HfCl(NMe2)", "name": "chloro(dimethylamido)hafnium", "spins": {"HfCl(NMe2)": "singlet", "HfCl(NMe2)⁺": "doublet", "HfCl(NMe2)⁻": "doublet"}, "in_ωB97M-V_eV": {"adiabatic ionisation energy": 6.64, "adiabatic electron affinity": 0.55}}, {"species": "NMe2", "name": "dimethylaminyl radical", "spins": {"NMe2": "doublet", "NMe2⁺": "singlet", "NMe2⁻": "singlet"}, "in_ωB97M-V_eV": {"adiabatic ionisation energy, to NMe2⁺ (rearranged)": 5.76, "adiabatic electron affinity": 0.47}, "notes": ["NMe2⁺ has 1 stretched or broken C–H bond (1.97 Å) and 1 new N–H contact at a bonding distance (1.02 Å).", "In the search's def2-SVP, the lowest form with the neutral's bonds is a triplet 3.2 eV higher, which may not be a minimum."]}], "thresholds": [{"bond dissociation energy at 0 K": "HfCl(NMe2)2 → HfCl(NMe2) + NMe2", "eV": {"ωB97M-V": 3.79, "PBE0-D3(BJ)": 3.96, "r²SCAN-D4": 3.95, "B2GP-PLYP-D3(BJ)": 3.94}, "agreement": "They agree on its sign, and span 0.17 eV (4% of ωB97M-V's).", "of_which_eV": {"zero-point": -0.1, "spin–orbit": -0.02}}, {"dissociative ionisation": "e⁻ + HfCl(NMe2)2 → HfCl(NMe2)⁺ + NMe2 + 2 e⁻", "eV": {"ωB97M-V": 10.43, "PBE0-D3(BJ)": 10.3, "r²SCAN-D4": 10.29, "B2GP-PLYP-D3(BJ)": 10.42}, "agreement": "They agree on its sign, and span 0.14 eV (1% of ωB97M-V's).", "of_which_eV": {"zero-point": -0.08, "spin–orbit": 0.02}, "dissociation_energy_of_HfCl(NMe2)2⁺_into_these_in_ωB97M-V_eV": 4.47}, {"dissociative ionisation": "e⁻ + HfCl(NMe2)2 → HfCl(NMe2) + NMe2⁺ (rearranged) + 2 e⁻", "eV": {"ωB97M-V": 9.55, "PBE0-D3(BJ)": 9.85, "r²SCAN-D4": 9.95, "B2GP-PLYP-D3(BJ)": 9.67}, "agreement": "They agree on its sign, and span 0.40 eV (4% of ωB97M-V's).", "of_which_eV": {"zero-point": 0.05, "spin–orbit": -0.02}, "dissociation_energy_of_HfCl(NMe2)2⁺_into_these_in_ωB97M-V_eV": 3.58}, {"dissociative attachment": "e⁻ + HfCl(NMe2)2 → HfCl(NMe2)⁻ + NMe2", "eV": {"ωB97M-V": 3.24, "PBE0-D3(BJ)": 3.3, "r²SCAN-D4": 3.36, "B2GP-PLYP-D3(BJ)": 3.38}, "agreement": "They agree on its sign, and span 0.14 eV (4% of ωB97M-V's).", "of_which_eV": {"zero-point": -0.15, "spin–orbit": -0.06}, "dissociation_energy_of_HfCl(NMe2)2⁻_into_these_in_ωB97M-V_eV": 3.7}, {"dissociative attachment": "e⁻ + HfCl(NMe2)2 → HfCl(NMe2) + NMe2⁻", "eV": {"ωB97M-V": 3.32, "PBE0-D3(BJ)": 3.56, "r²SCAN-D4": 3.55, "B2GP-PLYP-D3(BJ)": 3.47}, "agreement": "They agree on its sign, and span 0.24 eV (7% of ωB97M-V's).", "of_which_eV": {"zero-point": -0.18, "spin–orbit": -0.02}, "dissociation_energy_of_HfCl(NMe2)2⁻_into_these_in_ωB97M-V_eV": 3.78}, {"ion pair": "e⁻ + HfCl(NMe2)2 → HfCl(NMe2)⁻ + NMe2⁺ (rearranged) + e⁻", "eV": {"ωB97M-V": 8.99, "PBE0-D3(BJ)": 9.19, "r²SCAN-D4": 9.35, "B2GP-PLYP-D3(BJ)": 9.11}, "agreement": "They agree on its sign, and span 0.36 eV (4% of ωB97M-V's).", "of_which_eV": {"zero-point": 0.0, "spin–orbit": -0.06}}]}], "notes": ["In ωB97M-V the lowest dissociative ionisation here is e⁻ + HfCl(NMe2)2 → HfCl(NMe2) + NMe2⁺ (rearranged) + 2 e⁻, at 9.55 eV. It's the lowest in the other methods too.", "Of the thresholds given, the lowest whose ion keeps its own bonds is e⁻ + HfCl(NMe2)2 → HfCl(NMe2)⁺ + NMe2 + 2 e⁻, at 10.43 eV.", "In ωB97M-V the lowest dissociative attachment here is e⁻ + HfCl(NMe2)2 → Hf(NMe2)2 + Cl⁻, at 1.55 eV. It's the lowest in the other methods too."]}, "structures": [{"species": "HfCl(NMe2)2", "spin": "doublet", "⟨S²⟩_in_ωB97M-V": 0.75, "in_ωB97X-D3(BJ)": {"parts": [{"part": "Hf", "count": 1, "Hirshfeld_charge_e": 0.52, "Hirshfeld_spin": 0.94}, {"part": "Cl", "count": 1, "distances_Å": {"Hf–Cl": 2.386}, "Hirshfeld_charge_e": -0.27, "Hirshfeld_spin": 0.02}, {"part": "NMe2", "count": 2, "distances_Å": {"Hf–N": 2.017}, "Hirshfeld_charge_e": -0.13, "Hirshfeld_spin": 0.02}], "angles_degrees": {"Cl–Hf–N": [120], "N–Hf–N": [119]}, "zero_point_energy_eV": 4.481, "atoms_Å": "Hf 0.000 0.000 0.000; Cl -2.112 -0.661 0.892; C 2.074 2.379 0.147; N 0.887 1.699 0.625; C 0.245 2.391 1.733; H 1.842 3.404 -0.199; H 2.846 2.458 0.937; H 2.519 1.838 -0.703; H -0.656 1.845 2.065; H 0.918 2.478 2.607; H -0.076 3.411 1.447; C 0.180 -2.290 -1.869; N 0.923 -1.135 -1.388; C 2.230 -1.010 -1.999; H -0.806 -2.354 -1.375; H -0.002 -2.233 -2.959; H 0.715 -3.236 -1.661; H 2.158 -0.882 -3.096; H 2.769 -0.138 -1.595; H 2.855 -1.903 -1.806"}}, {"species": "HfCl(NMe2)2⁺", "spin": "singlet", "spins_relaxed": ["singlet", "triplet"], "starts_relaxed": {"by the learned potential": 52, "by DFT": 5}, "in_ωB97X-D3(BJ)": {"parts": [{"part": "Hf", "count": 1, "Hirshfeld_charge_e": 0.97}, {"part": "Cl", "count": 1, "distances_Å": {"Hf–Cl": 2.315}, "Hirshfeld_charge_e": -0.14}, {"part": "NMe2", "count": 1, "distances_Å": {"Hf–N": 1.95}, "Hirshfeld_charge_e": 0.1}, {"part": "NMe2", "count": 1, "distances_Å": {"Hf–N": 1.964}, "Hirshfeld_charge_e": 0.07}], "angles_degrees": {"Cl–Hf–N": [111, 113], "N–Hf–N": [111]}, "zero_point_energy_eV": 4.531, "atoms_Å": "Hf 0.000 0.000 0.000; Cl -2.264 -0.386 0.292; C 1.881 2.034 0.121; N 0.447 1.863 0.363; C -0.263 3.075 0.757; H 2.082 2.722 -0.717; H 2.395 2.403 1.024; H 2.354 1.061 -0.143; H -1.326 2.850 0.920; H 0.159 3.483 1.690; H -0.182 3.843 -0.030; C 0.083 -1.860 -2.107; N 0.663 -0.555 -1.763; C 1.444 0.033 -2.845; H -0.506 -2.270 -1.261; H -0.604 -1.785 -2.965; H 0.875 -2.591 -2.339; H 0.818 0.160 -3.744; H 1.828 1.019 -2.552; H 2.296 -0.616 -3.105"}}, {"species": "HfCl(NMe2)2⁻", "spin": "singlet", "spins_relaxed": ["singlet", "triplet"], "starts_relaxed": {"by the learned potential": 52, "by DFT": 6}, "in_ωB97X-D3(BJ)": {"parts": [{"part": "Hf", "count": 1, "Hirshfeld_charge_e": 0.11}, {"part": "Cl", "count": 1, "distances_Å": {"Hf–Cl": 2.425}, "Hirshfeld_charge_e": -0.38}, {"part": "NMe2", "count": 2, "distances_Å": {"Hf–N": 2.065}, "Hirshfeld_charge_e": -0.37}], "angles_degrees": {"Cl–Hf–N": [125, 129], "N–Hf–N": [106]}, "zero_point_energy_eV": 4.425, "atoms_Å": "Hf 0.000 0.000 0.000; Cl -1.802 -0.805 1.409; C 2.150 2.127 -0.419; N 0.741 1.919 -0.177; C 0.018 3.153 -0.013; H 2.333 2.671 -1.374; H 2.636 2.715 0.389; H 1.300 0.455 -2.693; H -1.050 2.949 0.171; H 0.401 3.755 0.843; H 0.075 3.799 -0.917; C 1.306 -2.557 -1.211; N 1.056 -1.144 -1.356; C 1.562 -0.612 -2.597; H 0.899 -2.923 -0.253; H 0.837 -3.152 -2.027; H 2.392 -2.795 -1.213; H 1.137 -1.132 -3.483; H 2.677 1.159 -0.474; H 2.670 -0.700 -2.670"}}], "run_times": ["ωB97X-D3(BJ) relaxations of a neutral species, with its vibrations, and its single points in four functionals and with spin–orbit coupling, and its ions at that structure, its Hartree–Fock orbitals and its dipole in small fields, in PySCF, 3 runs (11 to 20 atoms): 1,070 to 1,704 s each on 8 vCPUs (AMD EPYC, Intel Xeon).", "search over the ions' shapes, conformers and spins, with the learned potential OrbMol-v2, 4 runs (9 to 20 atoms): 51 to 157 s each on 4 vCPUs (AMD EPYC).", "ωB97X-D3(BJ) relaxations of a cation, with its vibrations, and its single points in four functionals and with spin–orbit coupling, in PySCF, 3 runs (11 to 20 atoms): 833 to 1,799 s each on 8 vCPUs (AMD EPYC).", "ωB97X-D3(BJ) relaxations of an anion, with its vibrations, and its single points in four functionals and with spin–orbit coupling, in PySCF, 3 runs (11 to 20 atoms): 1,598 to 2,357 s each on 8 vCPUs (AMD EPYC).", "ωB97X-D3(BJ) relaxations of a neutral species, with its vibrations, and its single points in four functionals and with spin–orbit coupling, and its ions at that structure, its Hartree–Fock orbitals and its dipole in small fields, in PySCF, 2 runs (1 to 9 atoms): 20 to 333 s each on 4 vCPUs (AMD EPYC).", "ωB97X-D3(BJ) relaxations of a cation, with its vibrations, and its single points in four functionals and with spin–orbit coupling, in PySCF, 2 runs (1 to 9 atoms): 14 to 185 s each on 4 vCPUs (AMD EPYC, Intel Xeon).", "ωB97X-D3(BJ) relaxations of an anion, with its vibrations, and its single points in four functionals and with spin–orbit coupling, in PySCF, 2 runs (1 to 9 atoms): 13 to 236 s each on 4 vCPUs (AMD EPYC).", "search over shapes, conformers and spins, with the learned potential OrbMol-v2 (11 atoms): 42 s on 4 vCPUs (AMD EPYC)."]}